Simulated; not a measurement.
{"formula": "EuBi2O4Br", "space_group": "P4/mmm", "property": "Mössbauer parameters", "of": {"nucleus": "151Eu"}, "method": {"name": "r²SCAN", "program": "dft", "known_error": "In our tests its isomer shifts missed 26 measured ones by 1.3 mm/s on average, of a range of 14."}, "notes": ["The parameters are for atoms at rest. Velocities are for the γ ray of 21.54 keV. The coupling is eQVzz, for the ground level's tabulated quadrupole moment Q of +903 mb (Stone, IAEA, INDC(NDS)-0833, 2021).", "The isomer shift is against EuF₃, from the density at the nucleus by a straight line that is fitted to the measured shifts of 26 sites. It spreads the shifts of Eu(II) about half as widely again as they are measured. For Eu(III) it has held only in oxides and a fluoride. Beside Cl and Br, r²SCAN left that ion partly divalent, and its shift 4 mm/s too low. We haven't compared this nucleus's calculated couplings with measured ones.", "Spin–orbit coupling is left out, which can move the gradients at and beside Eu and Bi. In our tests it moved some heavy elements' by next to nothing, and Bi's in Bi₂Se₃ by over half.", "The gradients are those of the magnetic state, whose order, uneven filling of the orbitals or slight distortion can give a site a gradient or an asymmetry that the structure's symmetry forbids.", "The line was fitted to shifts from −13.6 to +0.8 mm/s, so one outside that range may be further off.", "The remaining notes are on the crystal's structure and ground state.", "r²SCAN puts Eu's filled 4f levels too high, which narrows the gap of a compound of divalent Eu or closes it, and its volume can be 5% too small. It also binds trivalent Eu too weakly, by about 0.6 eV for each Eu atom beyond its usual error, in our test against measurement.", "Beside the open 4f shell of trivalent Ce, Eu or Yb, the gap in r²SCAN usually opens at the 4f levels, and was 4 to 8 times too narrow in our tests on five oxides.", "r²SCAN can choose the wrong magnetic order, or give one to a crystal that really has none."], "caution": "The crystal's structure or ground state is in some doubt; see the notes after the results.", "structure": {"cell": {"a": 3.911, "c": 9.298}, "sites": [["Eu", "1a", 0, 0, 0], ["Bi", "2h", 0.5, 0.5, 0.2702], ["O", "4i", 0, 0.5, 0.1534], ["Br", "1b", 0, 0, 0.5]], "relaxed_in": "r²SCAN", "starting_structure": "a measured one from the Crystallography Open Database"}, "values": {"sites": {"Eu": {"isomer_shift_mm_per_s": 1.4, "quadrupole_coupling_mm_per_s": null}}}, "ground_state": {"method": "r²SCAN", "program": "dft", "energy_above_hull_meV_per_atom": 0, "magnetic_order": "antiferromagnetic"}, "notes_on_the_results": {"notes": ["At Eu the calculation gives a quadrupole coupling eQVzz of −8.54 mm/s, from Vzz = −6.80 along c and η = 0.04, with Vzz in 10²¹ V/m².", "No quadrupole coupling is given as a value, since the f shell isn't half full, and this calculation can't be relied on for which of its orbitals are filled.", "No hyperfine field is given, since in our tests at Eu and Gd its contact part was 3 to 8 times the whole measured field.", "The remaining notes are on the crystal's structure and ground state.", "Its Eu has a moment of about 6 μB, which marks it as trivalent, or nearly so. The real trivalent ion has no moment in its ground state, since its orbital moment, which is left out here, cancels its spin. r²SCAN also puts its one empty majority-spin 4f level at or just above the Fermi level, which closes any real gap or makes it far too narrow."]}, "run_times": {"this_property": ["r²SCAN single point with electric field gradients (16 atoms, 128 k-points, spin-polarised): 11 s on 16 vCPUs (AMD EPYC)."]}}